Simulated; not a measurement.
{"series": "The resistivity of foreign atoms between the sites of Ni3Al", "what_changes": "the foreign element", "about": "These values are gathered from the members' own records, and the series may have further members that aren't given here. A pair of members is compared in the methods that have both. The methods disagree on it if two put it in opposite orders, each by more than any stated margin, and it's otherwise too close to tell if one is within that margin. Signs are counted likewise. A percentage is null where the mean size is within the margin. Agreement between methods doesn't show that they're right.", "quantities": [{"quantity": "the added resistivity in the dilute limit, in µΩ·cm per at.%, as a mean over directions", "methods_and_checks": ["The cold residual resistivity of a lone relaxed defect, by plane-wave PAW DFT, with no spin–orbit coupling. This method passed its lab check on elemental metals. The main method differed from the measured residual resistivities of 67 solutes and vacancies, in 12 elemental metals, by 30% on average, where our limit for passing is 35%. The 6 vacancies were off by a factor of 1.6 on average (5 too high), and the 12 solutes in cobalt by a factor of 1.6 on average (11 too low). The worst was a magnetic solute, too low by a factor of 4.9 in r²SCAN, but within a quarter in three other functionals. The main method differed from 6 less certain values, among them Ru's only two, by a factor of 2.3 on average. We found no measurement for Rh, Ir or a compound."], "members": [{"member": "H"}, {"member": "C"}, {"member": "N"}, {"member": "O"}, {"member": "F"}, {"member": "Cl"}]}]}